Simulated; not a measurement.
{"formula": "Pd9Cu2In", "space_group": "P4/mmm", "property": "optical response and colour of a metal", "method": {"name": "r²SCAN", "program": "dft", "known_error": "In our tests on 21 metals, its reflectance near 633 nm missed the measured one by 4 percentage points in the median, but by 19 to 28 in copper, TiN and AuAl₂, and in an earlier test by 38 in VN."}, "notes": ["The spectrum is that of independent particles, without local fields or spin–orbit coupling. The free electrons' damping isn't calculated, but taken as 0.1 eV. The transitions between bands are smeared by 0.1 eV, and their lifetimes, which would smooth peaks and dips, are left out.", "A reflectance is a flat surface's at normal incidence, and the colour is that of its mirror reflection in daylight. They and ε are means over polarisations. The film is free-standing and has that mean ε, and the sunlight is AM1.5G. The sphere is far smaller than the wavelength, and a value for a range is a mean over photon energy.", "The lowest plasmon is taken as the first energy at which ε₁ rises through zero with an ε₂ under 2, or under 5 if that zero is sharp."], "values": {"unscreened_plasma_energy_of_free_electrons_eV": 4.64, "least_unscreened_plasma_energy_over_polarisations_eV": 4.1, "polarisation_of_plasmon_and_onset": "across c", "lowest_plasmon_eV": null, "interband_onset_eV": null, "reflectance_percent": {"450 nm": 60, "550 nm": 65, "633 nm": 68, "650 nm": 69}, "permittivity_at_633_nm": {"ε1": -13, "ε2": 18}, "interband_ε2": {"0.5 eV": 146, "0.75 eV": 55, "1 eV": 33, "1.25 eV": 28, "1.5 eV": 24, "2 eV": 17, "3 eV": 9.5, "5 eV": 6.3}, "plasmonic_quality_−ε1/ε2_at_633_nm": 0.72, "colour_CIELAB": {"L*": 85, "a*": 0, "b*": 4, "C*": 4}, "sunlight_absorbed_by_an_opaque_piece_percent": 29, "daylight_through_a_10_nm_film_percent": 26, "width_of_hyperbolic_range_eV": 0.0, "absorption_of_a_small_sphere_in_water_um2_per_um3": {"400 to 700 nm": 19, "700 to 1350 nm": 3.8}, "mean_interband_ε2_from_800_to_2500_nm": 46}, "structure": {"cell": {"a": 3.911, "c": 11.565}, "sites": [["Pd", "1a", 0, 0, 0], ["Pd", "2e", 0, 0.5, 0.5], ["Pd", "2g", 0, 0, 0.339], ["Pd", "4i", 0, 0.5, 0.1768], ["Cu", "2h", 0.5, 0.5, 0.3387], ["In", "1c", 0.5, 0.5, 0]], "relaxed_in": "r²SCAN", "starting_structure": "a calculated one from the Alexandria database"}, "ground_state": {"method": "r²SCAN", "program": "dft", "energy_above_hull_meV_per_atom": 22, "magnetic_order": "none"}, "notes_on_the_results": {"notes": ["The free electrons' plasma energy is 4.64 eV (4.9 across c and 4.1 along c). The plasmon is given for light polarised across c, where the crystal conducts best. That polarisation's ε₁ first rises through zero at 7.29 eV, but with an ε₂ of 2.7 that is too damped to count as a plasmon. With such a loss a zero counts only if its width is under a fifth of its energy, and this one's width is 6.52 eV. That polarisation has no plasmon up to 24 eV.", "For light polarised across c, the ε₂ of the transitions between bands is already over 1 at 0.3 eV, the lowest energy that is looked at, so no onset is given.", "The absorption of a small sphere of it in water has no strong, clear peak between 0.5 and 5 eV, but rises to 77 μm² per μm³ by 5 eV. The sphere's plasmon needs ε₁ near −3.5 and a small ε₂."]}, "run_times": {"this_property": ["r²SCAN single point with independent-particle optics (12 atoms, 324 k-points, 162-point k-mesh for the optics, 208 bands, k·p interpolation between the k-points): 6.2 min on 4 vCPUs (Intel Xeon)."]}}